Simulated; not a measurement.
{"formula": "CoP3", "space_group": "Im-3", "property": "relaxed structure and ground state", "method": {"name": "rev-vdW-DF2", "program": "VASP 6.6.1", "in_general": "The crystal is relaxed with density functional theory in VASP, a plane-wave PAW code, using rev-vdW-DF2, a nonlocal van der Waals functional, with spin. DFT starts from a learned potential's guess (PET-MAD or PET-OMat) where that lies near the starting structure, and from the starting structure too where the guess goes far. A few collinear magnetic orders are tried wherever a moment survives, and the relaxation keeps the starting symmetry unless such an order lowers it. All this is at 0 K, for perfectly ordered crystals, without zero-point energy, spin–orbit coupling or a Hubbard U. VASP gives the energies, forces and stresses, and our own optimiser moves the atoms and the cell, with the stress corrected for the finite cutoff."}, "values": {"volume_Å3_per_atom": 14.32, "density_g_per_cm3": 4.4, "formation_energy_eV_per_atom": -0.547, "band_gap_eV": 0.0, "magnetic_order": "none"}, "structure": {"cell": {"a": 7.709}, "sites": [["Co", "8c", 0.25, 0.25, 0.25], ["P", "24g", 0, 0.1462, 0.3473]], "relaxed_in": "rev-vdW-DF2", "starting_structure": "a measured one from the Crystallography Open Database", "before_relaxation": {"space_group": "Im-3", "cell": {"a": 7.711}, "sites": [["Co", "8c", 0.25, 0.25, 0.25], ["P", "24g", 0, 0.1451, 0.349]]}}, "measured": ["Measured at an unlisted temperature: a = 7.711 Å (Jeitschko et al., Zeitschrift für anorganische und allgemeine Chemie 626, 1112, 2000; COD 1526482). The relaxed volume is 0.1% smaller. In the measured cell, the relaxed fractional coordinates put every atom within 0.02 Å of its measured place."], "notes_on_the_results": {"notes": ["Relaxed CoP₃: space group Im-3, 16 atoms in the primitive cell, 14.32 Å³ per atom, 4.40 g/cm³", "Neighbours: Co has 6 P at 2.22 Å [CoP₆ octahedron, angles 84 to 96°]. P has 2 Co at 2.22 Å and 2 P at 2.25 and 2.35 Å. The shortest Co–Co distance is 3.85 Å.", "Formation energy: −0.547 eV per atom, from ferromagnetic hcp Co (space group P6_3/mmc) and black P (space group Cmce; measured enthalpies start from red P or else from white P, which lies higher).", "Magnetism: no moments. No lower state came from starting with parallel spins.", "Band gap (rev-vdW-DF2): none, as the valence and conduction bands overlap, by at least 0.13 eV. The density of states at the Fermi level, averaged over about 0.1 eV, is 0.03 per eV per atom."]}, "run_times": {"this_calculation": ["VASP, rev-vdW-DF2 single point, 5 runs (16 atoms): from 39 s (5×5×5 k-mesh, light settings) to 85 s (3×3×3 k-mesh, spin-polarised, light settings) on 32 vCPUs, summing to 5.3 min.", "The learned potential PET-OMat, finite-difference Hessian to precondition DFT's relaxation (16 atoms): 8 s on 4 vCPUs (Intel Xeon).", "VASP, rev-vdW-DF2 relaxation (16 atoms, 5×5×5 k-mesh, 4 steps): 3.8 min on 32 vCPUs (AMD EPYC).", "VASP, rev-vdW-DF2 single point with band energies (16 atoms, 6×6×6 k-mesh, bands at 160 k-points): 7.5 min on 32 vCPUs (AMD EPYC).", "Together these used 8.8 vCPU-hours."]}}